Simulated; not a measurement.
{"material": "amorphous Fe₅₆Co₂₀Zr₁₃B₁₁", "nominal_atomic_percent": {"B": 11.0, "Co": 20.0, "Fe": 56.0, "Zr": 13.0}, "how_its_cells_were_made": "The learned potential PET-OMat-S 1.0 cooled 4 melts of about 100 atoms (starting temperature 3000 to 3500 K) at 84 to 96 K/ps, with its pressure corrected to DFT's, to 45% of their starting temperature, and then to 300 K in a few ps. VASP, in r²SCAN at one k-point, with collinear spin from a ferromagnetic start, then relaxed each glass's atoms and volume at 0 K. So fast a quench leaves more disorder than a real glass has, and the composition may really crystallise or unmix.", "cell": "Number 4 of 4. One cell's values scatter about the glass's.", "atoms_in_the_cell": {"B": 11, "Co": 21, "Fe": 57, "Zr": 13}, "structure": {"method": "A learned potential's quench, relaxed in r²SCAN by VASP.", "cubic_cell_side_angstrom": 10.812, "positions_angstrom": {"B": [[8.12, 1.06, 0.82], [8.87, 2.96, 8.83], [9.46, 5.38, 6.59], [6.19, 6.8, 10.57], [1.42, 7.5, 1.72], [0.83, 3.76, 5.53], [0.22, 8.74, 1.56], [6.22, 3.39, 6.02], [3.27, 1.2, 4.65], [4.71, 7.91, 4.69], [5.51, 9.85, 10.46]], "Co": [[6.9, 1.96, 2.5], [8.26, 1.12, 9.43], [8.31, 7.15, 10.13], [2.84, 3.77, 10.8], [7.7, 9.98, 10.44], [2.0, 5.39, 9.37], [7.16, 5.08, 0.23], [5.17, 0.79, 3.41], [1.86, 9.25, 7.14], [5.7, 10.21, 6.75], [0.41, 5.79, 5.5], [7.11, 8.37, 5.77], [0.02, 10.65, 7.23], [4.73, 10.04, 1.65], [6.8, 1.8, 7.26], [1.35, 8.87, 3.3], [9.11, 8.69, 1.11], [9.45, 5.1, 1.1], [3.3, 5.72, 5.82], [9.61, 3.6, 5.33], [4.35, 2.3, 9.9]], "Fe": [[4.18, 6.12, 3.73], [1.59, 10.44, 9.25], [10.6, 6.21, 8.34], [6.65, 3.17, 9.37], [3.73, 0.14, 10.53], [5.84, 0.42, 8.9], [8.24, 2.99, 0.3], [1.86, 4.56, 7.19], [1.6, 2.91, 2.02], [10.09, 9.99, 3.16], [9.05, 1.8, 6.98], [5.16, 1.47, 5.66], [6.53, 5.66, 8.71], [7.94, 6.79, 1.72], [2.49, 7.97, 5.12], [7.84, 4.1, 7.1], [8.18, 10.36, 7.57], [2.79, 2.79, 5.81], [1.81, 1.5, 10.77], [8.24, 8.4, 3.54], [3.85, 9.94, 4.69], [6.5, 8.5, 1.07], [10.28, 7.06, 2.85], [2.01, 2.74, 8.71], [1.94, 7.85, 9.37], [10.45, 3.87, 7.64], [3.54, 4.61, 1.96], [1.7, 6.99, 7.18], [10.81, 6.93, 0.09], [6.1, 1.03, 0.42], [5.68, 3.52, 1.04], [8.78, 4.98, 9.32], [4.03, 6.58, 8.4], [2.04, 9.13, 0.52], [8.39, 6.97, 7.35], [3.9, 9.33, 8.85], [4.41, 8.03, 10.74], [1.5, 10.6, 5.11], [2.18, 4.3, 4.03], [10.6, 4.53, 3.44], [10.59, 1.45, 8.9], [3.99, 1.99, 1.52], [5.37, 6.16, 1.61], [10.1, 0.71, 5.1], [8.77, 6.35, 4.87], [3.64, 8.12, 2.53], [6.38, 7.0, 3.66], [1.78, 6.46, 3.47], [7.72, 10.42, 2.17], [7.57, 2.61, 4.79], [5.9, 9.28, 3.59], [0.73, 1.99, 6.67], [1.08, 2.14, 4.23], [1.08, 5.25, 1.56], [4.26, 8.34, 6.69], [2.82, 6.5, 0.59], [4.7, 5.12, 10.24]], "Zr": [[0.06, 3.65, 10.41], [4.51, 3.74, 7.69], [2.32, 0.24, 2.49], [10.01, 8.86, 9.02], [5.98, 6.0, 6.07], [3.29, 0.65, 7.37], [4.77, 3.48, 4.04], [10.26, 8.49, 5.64], [6.44, 8.39, 8.62], [7.63, 0.06, 4.89], [9.59, 2.04, 2.71], [10.35, 0.13, 0.49], [7.63, 4.58, 3.07]]}}, "density": {"method": "The volume that VASP's r²SCAN gave after the learned potential's quench.", "known_error": "Against 31 measured amorphous metals it was 3% high on average, and its root-mean-square error in a change was 9%.", "g_per_cm3": 7.52}}